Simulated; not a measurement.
{"material": "amorphous Zr₀.₆Al₀.₄O₁.₈ on Si", "family": "amorphous insulators on silicon, germanium and other cubic channels", "design": {"channel": "Si", "host": "Zr", "guest": "Al", "share": 0.4, "nitrogen": 0}, "what": "one cell of amorphous Zr₀.₆Al₀.₄O₁.₈", "formula": "Al16Zr24O72", "method": "Quenched from the melt with the learned potential PET-MAD, which also gave the vibrations, and relaxed with its cell in r²SCAN (our DFT code). The gap with vibrations is from one snapshot, so its difference from the gap at rest is noisy. A gap is at Γ. It passes over one filled level for every 20 anions, and up to as many empty ones that are spread over fewer than ten atoms. The optical permittivity is from r²SCAN in VASP.", "check_against_measurements": {"summary": "This method failed its check, against internal photoemission from one group on 12 channels and photoemission from seven groups on silicon. Between channels, a change in the insulator's conduction edge over the channel's valence edge was 0.68 eV off (root mean square), where 0.5 was allowed and predicting no change gives 0.70. A change of insulator was 0.69 eV off for electrons, against 0.64, and 0.87 for holes, against 0.92. Without silica, both were about twice as far off as predicting no change. Against internal photoemission, the conduction edges of insulators other than silica lay 0.5 eV too low on silicon, on average, and 0.5 eV too high on germanium. Barriers for holes were 0.7 eV too high on average, and Al₂O₃'s and HfO₂'s on silicon 0.9 to 2.3 eV too high. Nine of the alloy channels weren't compared, SiGe among them. The channel's gap, which the barrier for electrons subtracts, is unchecked, as are the density, the permittivity and the bonds.", "properties": {}}, "caveats": ["By our own rule, a cell is partly crystallised if its cations' strongest Bragg peak is over half a perfect crystal's. Glassy ones have 0.15 to 0.4 of it, and some lie between.", "The hybrid's gaps of these glasses can miss those of real films by about 2 eV either way. Silica's is 9.9 eV against a measured 8.9 (Afanas'ev and Stesmans, 2000)."], "quench_ps": 13.8, "partly_crystallised": false, "density_g_cm3": 4.326, "optical_permittivity_zz": 3.694, "gap_ev": {"r2scan": 4.375, "hse06": 5.471, "dielectric_dependent_pbe0": 6.443, "dielectric_dependent_pbe0_with_vibrations": 6.153}, "cations": {"Al": {"anions_around": 4.5, "median_bond_angstrom": 1.796}, "Zr": {"anions_around": 6.292, "median_bond_angstrom": 2.116}}, "largest_force_left_ev_angstrom": 0.031, "structure_from_learned_potential": {"lattice_angstrom": [[11.35, 0.0, 0.0], [0.0, 11.35, 0.0], [0.0, 0.0, 11.35]], "sites_fractional": [["Zr", 0.5337, 0.9888, 0.0834], ["Al", 0.9704, 0.0846, 0.8861], ["O", 0.4426, 0.8574, 0.176], ["Zr", 0.0473, 0.5368, 0.8651], ["O", 0.4949, 0.0932, 0.2355], ["O", 0.8838, 0.0596, 0.0166], ["Zr", 0.7937, 0.685, 0.6796], ["Zr", 0.2117, 0.9832, 0.0604], ["Zr", 0.5648, 0.4707, 0.862], ["O", 0.452, 0.8379, 0.4216], ["Zr", 0.2681, 0.395, 0.6634], ["O", 0.9704, 0.2147, 0.807], ["O", 0.8529, 0.8194, 0.6045], ["O", 0.5628, 0.6373, 0.8056], ["O", 0.522, 0.6494, 0.2413], ["O", 0.3678, 0.2683, 0.5866], ["O", 0.6572, 0.982, 0.9228], ["O", 0.7157, 0.4054, 0.8707], ["O", 0.7821, 0.5625, 0.5555], ["Zr", 0.781, 0.8366, 0.246], ["O", 0.4505, 0.0496, 0.533], ["O", 0.8153, 0.2612, 0.1054], ["O", 0.6051, 0.7618, 0.6185], ["Zr", 0.6504, 0.1754, 0.2943], ["O", 0.206, 0.8181, 0.1442], ["Zr", 0.5804, 0.9283, 0.5222], ["O", 0.6614, 0.8376, 0.105], ["O", 0.542, 0.2165, 0.7575], ["O", 0.3712, 0.0543, 0.0073], ["O", 0.8834, 0.7949, 0.078], ["O", 0.4344, 0.4134, 0.978], ["Zr", 0.2875, 0.0951, 0.5494], ["Zr", 0.8337, 0.3991, 0.5331], ["Al", 0.8414, 0.3195, 0.8358], ["O", 0.1085, 0.4172, 0.7378], ["O", 0.1891, 0.4432, 0.267], ["Zr", 0.466, 0.6154, 0.642], ["Zr", 0.3983, 0.244, 0.2825], ["O", 0.4814, 0.8435, 0.9496], ["Al", 0.7366, 0.1541, 0.0196], ["Al", 0.9449, 0.6623, 0.1253], ["Zr", 0.5056, 0.7146, 0.073], ["O", 0.7337, 0.7782, 0.8351], ["O", 0.7294, 0.2521, 0.5554], ["O", 0.8812, 0.9678, 0.28], ["O", 0.9857, 0.2964, 0.5299], ["Al", 0.9473, 0.9281, 0.6571], ["O", 0.1249, 0.0761, 0.9134], ["O", 0.4842, 0.5983, 0.4639], ["Zr", 0.2275, 0.8295, 0.7569], ["Al", 0.845, 0.5376, 0.2941], ["O", 0.2024, 0.8526, 0.9284], ["O", 0.5701, 0.2977, 0.1838], ["O", 0.556, 0.4453, 0.657], ["Al", 0.1668, 0.076, 0.3102], ["Al", 0.1814, 0.375, 0.1255], ["O", 0.0645, 0.6422, 0.0344], ["Al", 0.5413, 0.7141, 0.3801], ["Zr", 0.3104, 0.8548, 0.3023], ["O", 0.6856, 0.0451, 0.4415], ["Al", 0.9166, 0.3761, 0.084], ["O", 0.2147, 0.9753, 0.4288], ["O", 0.3018, 0.2461, 0.84], ["O", 0.3944, 0.776, 0.7106], ["O", 0.0384, 0.3124, 0.1583], ["O", 0.3431, 0.6408, 0.0291], ["O", 0.9358, 0.4513, 0.3806], ["O", 0.3061, 0.5574, 0.5843], ["O", 0.9307, 0.633, 0.7842], ["O", 0.5319, 0.2503, 0.4096], ["Zr", 0.5639, 0.8326, 0.7936], ["Al", 0.8143, 0.1266, 0.4921], ["O", 0.6058, 0.9865, 0.7043], ["O", 0.5956, 0.5588, 0.0434], ["O", 0.9173, 0.9543, 0.8158], ["O", 0.9393, 0.4047, 0.9361], ["O", 0.2757, 0.0087, 0.719], ["Zr", 0.9238, 0.1215, 0.2051], ["O", 0.8855, 0.5158, 0.1428], ["Al", 0.6291, 0.1057, 0.8189], ["Al", 0.2105, 0.131, 0.7947], ["O", 0.7044, 0.4835, 0.3139], ["Al", 0.3107, 0.5212, 0.9272], ["O", 0.6705, 0.8016, 0.3805], ["Al", 0.0238, 0.2888, 0.6812], ["O", 0.762, 0.1803, 0.8635], ["O", 0.2562, 0.1976, 0.3809], ["O", 0.0414, 0.1618, 0.3437], ["O", 0.1932, 0.4089, 0.4895], ["Zr", 0.4058, 0.2355, 0.9772], ["O", 0.9106, 0.0561, 0.5828], ["O", 0.8845, 0.6873, 0.2738], ["Zr", 0.5478, 0.2799, 0.5967], ["O", 0.284, 0.0195, 0.2241], ["O", 0.0819, 0.0507, 0.1637], ["O", 0.8835, 0.383, 0.6997], ["O", 0.088, 0.8609, 0.6682], ["Zr", 0.8083, 0.887, 0.9486], ["O", 0.5727, 0.1637, 0.9839], ["O", 0.2622, 0.6883, 0.3456], ["Al", 0.2018, 0.7192, 0.0165], ["O", 0.7013, 0.0674, 0.1525], ["O", 0.1894, 0.4445, 0.9886], ["Zr", 0.5713, 0.4732, 0.2037], ["O", 0.418, 0.4293, 0.295], ["O", 0.1596, 0.2009, 0.6612], ["O", 0.2996, 0.2671, 0.1256], ["Zr", 0.0784, 0.3364, 0.3751], ["O", 0.2017, 0.6389, 0.8546], ["O", 0.3743, 0.492, 0.7837], ["Zr", 0.3045, 0.5319, 0.3976], ["O", 0.8225, 0.1988, 0.3472]]}, "structure_after_r2scan": {"lattice_angstrom": [[11.548, -0.019, -0.229], [-0.019, 11.221, -0.076], [-0.229, -0.076, 11.181]], "sites_fractional": [["Zr", 0.5417, 0.987, 0.0876], ["Al", 0.9814, 0.0884, 0.8857], ["O", 0.4283, 0.86, 0.1715], ["Zr", 0.0435, 0.5392, 0.8652], ["O", 0.5113, 0.0761, 0.248], ["O", 0.8939, 0.0594, 0.0128], ["Zr", 0.7942, 0.6836, 0.665], ["Zr", 0.2188, 0.9935, 0.0657], ["Zr", 0.564, 0.477, 0.8689], ["O", 0.4531, 0.8337, 0.4213], ["Zr", 0.2679, 0.3983, 0.6669], ["O", 0.9683, 0.2158, 0.8041], ["O", 0.8625, 0.8148, 0.5939], ["O", 0.5604, 0.6438, 0.8118], ["O", 0.5143, 0.6413, 0.2416], ["O", 0.369, 0.2735, 0.589], ["O", 0.6795, 0.9777, 0.9237], ["O", 0.7124, 0.4082, 0.8677], ["O", 0.778, 0.5576, 0.537], ["Zr", 0.7755, 0.8346, 0.2563], ["O", 0.4488, 0.0527, 0.5259], ["O", 0.8152, 0.2584, 0.1053], ["O", 0.6056, 0.7599, 0.6165], ["Zr", 0.6529, 0.187, 0.2894], ["O", 0.2, 0.8286, 0.1495], ["Zr", 0.5799, 0.9306, 0.5181], ["O", 0.6458, 0.8352, 0.1277], ["O", 0.5477, 0.2167, 0.7484], ["O", 0.3774, 0.0601, 0.0188], ["O", 0.8693, 0.7927, 0.08], ["O", 0.4361, 0.4212, 0.9984], ["Zr", 0.2907, 0.0986, 0.5541], ["Zr", 0.835, 0.3929, 0.5257], ["Al", 0.8373, 0.3221, 0.8307], ["O", 0.1114, 0.4227, 0.7404], ["O", 0.1804, 0.4482, 0.2673], ["Zr", 0.4654, 0.6186, 0.6421], ["Zr", 0.3924, 0.2141, 0.2821], ["O", 0.4895, 0.8519, 0.9487], ["Al", 0.7444, 0.1438, 0.0139], ["Al", 0.9369, 0.6612, 0.127], ["Zr", 0.4996, 0.72, 0.0756], ["O", 0.7416, 0.7773, 0.823], ["O", 0.728, 0.25, 0.5561], ["O", 0.8852, 0.9634, 0.2848], ["O", 0.9894, 0.3015, 0.5313], ["Al", 0.959, 0.9241, 0.6491], ["O", 0.1335, 0.088, 0.9181], ["O", 0.4829, 0.5919, 0.4641], ["Zr", 0.2341, 0.8278, 0.758], ["Al", 0.8279, 0.5258, 0.2834], ["O", 0.2072, 0.8608, 0.9312], ["O", 0.5395, 0.2798, 0.1658], ["O", 0.5521, 0.452, 0.6626], ["Al", 0.1648, 0.0792, 0.3148], ["Al", 0.1795, 0.3719, 0.1269], ["O", 0.0569, 0.6513, 0.0372], ["Al", 0.5394, 0.7074, 0.3823], ["Zr", 0.3086, 0.8556, 0.3069], ["O", 0.6855, 0.0426, 0.436], ["Al", 0.9164, 0.3719, 0.082], ["O", 0.2148, 0.9749, 0.4297], ["O", 0.3148, 0.2514, 0.8471], ["O", 0.3979, 0.7826, 0.7107], ["O", 0.0389, 0.3086, 0.1558], ["O", 0.336, 0.6479, 0.0356], ["O", 0.9258, 0.4437, 0.3705], ["O", 0.3072, 0.5616, 0.587], ["O", 0.9286, 0.6352, 0.7786], ["O", 0.533, 0.2515, 0.4041], ["Zr", 0.5716, 0.8323, 0.7951], ["Al", 0.8114, 0.1219, 0.4932], ["O", 0.6065, 0.9864, 0.7024], ["O", 0.593, 0.5667, 0.0422], ["O", 0.9379, 0.9521, 0.8111], ["O", 0.9384, 0.4052, 0.934], ["O", 0.2798, 0.0133, 0.7242], ["Zr", 0.9241, 0.1152, 0.2093], ["O", 0.8816, 0.5132, 0.1361], ["Al", 0.6303, 0.1062, 0.8162], ["Al", 0.2199, 0.1374, 0.8009], ["O", 0.6933, 0.4533, 0.286], ["Al", 0.3078, 0.5227, 0.9355], ["O", 0.667, 0.7957, 0.3873], ["Al", 0.0262, 0.2936, 0.685], ["O", 0.7632, 0.1812, 0.859], ["O", 0.2515, 0.2034, 0.3884], ["O", 0.0401, 0.1618, 0.3485], ["O", 0.1905, 0.4136, 0.4923], ["Zr", 0.4171, 0.2375, 0.9906], ["O", 0.9142, 0.054, 0.5806], ["O", 0.8686, 0.6794, 0.2749], ["Zr", 0.5472, 0.2866, 0.5924], ["O", 0.2932, 0.0409, 0.2356], ["O", 0.0856, 0.0482, 0.1686], ["O", 0.8843, 0.3888, 0.6982], ["O", 0.0984, 0.8591, 0.6597], ["Zr", 0.8286, 0.8848, 0.9346], ["O", 0.5773, 0.1522, 0.9732], ["O", 0.2673, 0.6886, 0.3462], ["Al", 0.1953, 0.7257, 0.0195], ["O", 0.7092, 0.0692, 0.1526], ["O", 0.1875, 0.4478, 0.9923], ["Zr", 0.544, 0.4629, 0.1888], ["O", 0.4068, 0.4181, 0.2927], ["O", 0.1636, 0.2078, 0.6677], ["O", 0.2937, 0.2627, 0.1266], ["Zr", 0.0749, 0.3397, 0.375], ["O", 0.1954, 0.6445, 0.8577], ["O", 0.3734, 0.4947, 0.7948], ["Zr", 0.3033, 0.5269, 0.3954], ["O", 0.8232, 0.1987, 0.3516]]}, "run_times": ["r²SCAN and HSE06 on the channel's crystal in our DFT code (8 atoms): 26 s on 16 vCPUs (Intel Xeon).", "melt, quench and vibrations of the glass with PET-MAD, 6 runs (112 atoms): 2,454 to 3,212 s each on 4 vCPUs (AMD EPYC).", "r²SCAN relaxation of the glass in our DFT code, 6 runs (112 atoms): 98 to 473 s each on 16 vCPUs (AMD EPYC, Intel Xeon).", "levels of the glass in our DFT code, once with HSE06 and twice with dielectric-dependent PBE0, 6 runs (112 atoms): 279 to 484 s each on 16 vCPUs (AMD EPYC, Intel Xeon).", "melt and quench of the insulator on the channel with PET-MAD, 10 runs (216 atoms): 499 to 1,306 s each on 16 vCPUs (AMD EPYC, Intel Xeon).", "r²SCAN relaxation of the stack in our DFT code, 10 runs (216 atoms): 125 to 631 s each on 16 vCPUs (Intel Xeon)."]}